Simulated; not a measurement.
{"formula": "TlSbTeSe", "space_group": "R3m", "property": "orbital make-up of the electronic states", "method": {"name": "r²SCAN+rVV10, with Löwdin's projections of the states", "program": "our DFT code", "known_error": "In our tests on 61 crystals, our DFT code and VASP agreed within 0.05 eV on a centre and 1 point on a share nine times in ten, but another choice of orbitals often changes a share by 10 to 60% of itself, and typically moves a centre by 0.1 eV, or by 0.3 for an early metal's d and 0.7 for a metal's p."}, "notes": ["Our DFT code projects the states on free atoms' orbitals, made orthogonal by Löwdin's method, and our own script averages over energy, so counts and shares are approximate.", "A shell's centre is the mean energy of the middle 80% of its filled states, over all its element's atoms, and its marks are the means around their 10% and 90% points. Its count includes its share of the bonds, so a formally empty shell has one too.", "Energies are from the valence-band top, and states are counted down to −17 eV. A shell may have gaps between its marks, so its centre is a mean and needn't be a level. Weight in a distant band can pull a mark far out, and the centre too.", "The shares of the highest filled and the lowest empty state are means over any states that are degenerate with them. Those within 0.3 eV can differ, since a flatter band nearby can outweigh that state.", "The rest of the states lies in shells that aren't named, such as most elements' outer s, or in no orbital, as between the atoms.", "These states are calculated without spin–orbit coupling, which would split Sb 5p, Se 4p, Te 5p and Tl 6p, and could mix or swap the make-up of the band edges.", "The remaining notes are on the crystal's structure and ground state.", "Without spin–orbit coupling, a narrow gap in r²SCAN+rVV10 of a compound of Sb, Te, Hg or Tl can be too wide as well as too narrow.", "With spin–orbit coupling a gap in r²SCAN+rVV10 is usually too narrow, so it needn't be nearer the real one than the gap without."], "structure": {"cell": {"a": 4.296, "c": 23.159}, "sites": [["Tl", "3a", 0, 0, 0], ["Sb", "3a", 0, 0, 0.4853], ["Te", "3a", 0, 0, 0.2274], ["Se", "3a", 0, 0, 0.75]], "relaxed_in": "r²SCAN+rVV10", "starting_structure": "a calculated one from the Open Quantum Materials Database"}, "values": {"filled_shells": {"Tl 6s": {"electrons_per_atom": 1.9, "centre_eV": -5.34, "lower_mark_eV": -6.7, "upper_mark_eV": -1.4}, "Tl 6p": {"electrons_per_atom": 1.1, "centre_eV": null, "lower_mark_eV": null, "upper_mark_eV": -1.3}, "Sb 5s": {"electrons_per_atom": 1.9, "centre_eV": -8.85, "lower_mark_eV": -12.6, "upper_mark_eV": -1.5}, "Sb 5p": {"electrons_per_atom": 2.6, "centre_eV": null, "lower_mark_eV": null, "upper_mark_eV": -2.3}, "Te 5s": {"electrons_per_atom": 1.8, "centre_eV": -11.39, "lower_mark_eV": -12.4, "upper_mark_eV": -7.5}, "Te 5p": {"electrons_per_atom": 4.3, "centre_eV": -2.8, "lower_mark_eV": -6.2, "upper_mark_eV": -1.0}, "Se 4p": {"electrons_per_atom": 4.5, "centre_eV": -3.02, "lower_mark_eV": -6.3, "upper_mark_eV": -1.0}}, "shares_within_0.3_eV_of_the_valence_band_top_percent": {"Se 4p": 30, "Te 5p": 26, "Tl 6s": 14, "Sb 5s": 11, "Sb 5p": 10, "Tl 6p": 3, "Te 5s": 2, "the rest": 4}, "shares_within_0.3_eV_of_the_conduction_band_bottom_percent": {"Sb 5p": 34, "Tl 6p": 32, "Te 5s": 9, "Te 5p": 8, "Se 4p": 3, "Tl 6s": 2, "Sb 5s": 1, "the rest": 11}, "shares_of_the_highest_filled_state_percent": {"Se 4p": 33, "Te 5p": 28, "Tl 6s": 19, "Sb 5s": 13, "Sb 5p": 2, "the rest": 4}, "shares_of_the_lowest_empty_state_percent": {"Sb 5p": 54, "Tl 6p": 15, "Te 5s": 13, "Te 5p": 6, "Sb 5s": 1, "Se 4p": 1, "the rest": 11}}, "ground_state": {"method": "r²SCAN+rVV10", "program": "our DFT code", "energy_above_hull_meV_per_atom": 5, "magnetic_order": "none"}, "notes_on_the_results": {"notes": ["Part of Tl 6p lies far down, among the s bands, which pull its lower mark down to −13.1 eV, and can pull its centre too, which comes out at −4.67 eV, so neither is given as a value.", "Part of Sb 5p lies far down, among the s bands, which pull its lower mark down to −10.0 eV, and can pull its centre too, which comes out at −4.26 eV, so neither is given as a value."]}, "run_times": {"this_property": ["Our DFT code, r²SCAN+rVV10 single point with density of states (4 atoms, 8×8×8 k-mesh, 15×15×15 k-mesh for the density of states): 9 s on 16 vCPUs (AMD EPYC)."]}}